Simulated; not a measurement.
{"property": "core-level binding energies and their shifts (XPS)", "surface": "TiN(111), with a full layer of NH in the places of the next N", "species": "What this step leaves on the surface.", "step": "First ligand exchange, on TiN(111), with a full layer of NH in the places of the next N: SiMe₃(NMe₂) binds at N–H and loses NMe₂ as HNMe₂", "equation": "N–H* + SiMe₃(NMe₂) → N–SiMe₃* + HNMe₂", "notation": "A star marks what is bound to the surface. Me is methyl and NMe₂ is dimethylamido.", "molecules": ["SiMe₃(NMe₂), (dimethylamino)trimethylsilane (DMATMS)", "HNMe₂, dimethylamine"], "structure_from": "r²SCAN+rVV10 in our DFT code relaxed it, after a search with a learned potential. In that functional the step's energy is -0.36 eV, where a negative one is downhill. That doesn't show that the step occurs, and the product may have lower forms.", "series": ["Core levels after a step on several surfaces: SiMe₃(NMe₂) binds at X–H and loses NMe₂ as HNMe₂, changing the surface", "Core levels after a step on TiN(111), with a full layer of NH in the places of the next N: a precursor of Si binds at N–H and loses NMe₂ as HNMe₂, changing the rest of the precursor"], "slab": "The slab was cut from the bulk crystal, with 7 atomic layers, of which 4 are Ti. The lowest 3 are held at the bulk's places. A held layer of O covers its back. Here its cell has 48 Ti, 48 N, 12 O, 20 H, Si and 3 C in all, on 0.93 nm², which makes 1.08 of the added species per nm². The full, ordered layer is an idealised ending.", "definition": "A binding energy is the energy that takes one electron out of that atom's core shell, with the other electrons relaxed and the nuclei held, as in the main line of an X-ray photoelectron spectrum (XPS). It counts from the Fermi level. For a shift from a gas, the clean face's work function is added. A shift is this line less the other, so that a positive one is a higher binding energy. Its initial-state part is the change in the depth of the shell's Kohn–Sham level without a hole, and its final-state part is the rest, which is negative where the hole is better screened. Satellites, multiplets and vibrations are left out.", "method": "Plane-wave PAW DFT in VASP 6.6.1, in r²SCAN, RPBE and PBEsol, all on that one structure, with a cutoff of 450 eV, real-space projectors, Gaussian smearing of 0.15 eV, a shifted 3×3 mesh, and the Coulomb kernel cut off across the vacuum. The PAW files are Ti_sv, N_GW, O, H, Si_GW and C. Each energy is the difference of two self-consistent total energies, with and without the hole (ΔSCF). The hole is spherical and has no spin, and the rest of the core is frozen. The runs have no spin. The electron goes to the Fermi level. Our own classical correction, for a charge and its mirror image with the calculated dipole, takes out the repulsion of the hole's periodic images. Charges are Bader's, from critic2, and count the hole's own. They're only a rough guide to a shift, since a hole makes its atom's basin swell, and the border between two atoms of one element moves easily. So a species' gain of Bader electrons overstates what the hole draws from the slab, most of all where its atom is bonded to the surface. A bond here is a distance within about 0.4 Å of the sum of two covalent radii. For H that is 0.3 Å, so a line's fragment may be named without an H that bridges to the surface.", "scale": "The calculation gives only differences, so each functional is made to match one measured line of each element, which no shift depends on: Si 2p3/2 at 107.1 eV in SiH4 gas (our estimate from the 107.3 eV that Ozaki et al., 2016 give for Si 2p, which we take for the doublet's centre); C 1s at 290.84 eV in CH4 gas (as given by Wang and Chong, 2025); N 1s at 405.52 eV in NH3 gas (as given by Jana and Herbert, 2023); Ti 2p3/2 at 453.8 eV from the Fermi level in titanium (as given by the X-Ray Data Booklet).", "known_errors": "Our lab check was on faces of metals, clean and with atoms or small molecules. r²SCAN missed 19 measured shifts of the substrate's own top atoms by 0.07 eV on average, or 20% of their mean size (RPBE by 0.06 eV and PBEsol by 0.06 eV), and by 0.1 at most, and had the right sign in 15 of the 15 of 0.2 eV or more. It missed 34 binding energies by 0.20 eV on average, or 0.05% (RPBE by 0.26 eV and PBEsol by 0.27 eV), and by 0.7 at most. In a change of those from one species or surface to another it missed by 0.29 eV, or 23% of the changes' mean size. That met our own marks. It had no case like this one, with such a species on this sort of substrate, so these values' errors may be larger. The scale of Ti is set in a metallic crystal, and carries over to other materials less well. On such scales r²SCAN's binding energies of gases were off from measurements by -0.1 to +0.1 eV for Sn, -1.2 to -0.3 eV for Ti, -1.1 to -0.3 eV for Cr, +0.3 to +0.4 eV for Fe and +0.2 to +0.9 eV for Co (at most 0.3%), and no other element was tested. A distance between such a line and another element's has that error too, and shifts between like compounds should be surer. On the molecules by which we chose the PAW files, r²SCAN's shifts differed on average from those of all-electron PySCF, whose whole core relaxes, by 0.18 eV for Si (7%; 6 molecules; 0.11 eV in the final-state part alone), 0.05 eV for C (1%; 10 molecules; 0.03 eV in the final-state part alone), 0.04 eV for N (1%; 8 molecules; 0.02 eV in the final-state part alone) and 0.09 eV for Ti (3%; 3 molecules; 0.10 eV in the final-state part alone). In tests on Al, Cu or Ru, a line moved by 0.02 eV on average and 0.07 at most with the holes twice as far apart, at the same coverage (6 holes, in PBEsol); by 0.01 eV on average and 0.02 at most with a finer k-mesh (6 holes, in PBEsol); by 0.04 eV on average and 0.14 at most with a cutoff of 600 eV and exact projectors (6 holes, in r²SCAN). At the top of a tall species the holes' distance moved one by 0.11 eV. No thicker slab of a metal was tested. No shift of a surface species from a free molecule was checked against measurements, and such a one also has the error of the face's vacuum level. The lines are for this coverage, and include the field of the species in the other cells. In three PBEsol tests outside metals, a quarter of the coverage moved a line by 0.14 to 0.37 eV, or 14 to 27% of the species' change to the vacuum level. A line also depends on its structure: bonds 0.02 Å shorter moved one molecule's Hf 4f by 0.22 eV.", "substrate": {"about": "Its own lines are of a hole in a supercell of 128 atoms of the bulk crystal, at the slab's calculated lattice. The scales' crystals have lattices of their own, so even a pure metal's line can differ a little from the one that sets its scale.", "binding_energy_eV": {"Ti 2p3/2": {"r²SCAN": 454.73, "RPBE": 454.75, "PBEsol": 454.76}, "N 1s": {"r²SCAN": 397.22, "RPBE": 397.22, "PBEsol": 397.43}}, "clean_face's_work_function_eV": {"r²SCAN": 2.43, "RPBE": 2.39, "PBEsol": 2.54}, "work_function_with_the_species_in_r²SCAN_eV": 2.88}, "lines": [{"line": "Si 2p3/2", "atom": "Si1", "which_is": "Si in C3H9Si, bonded to 3 C, and to N of the surface", "atoms_like_it_with_itself": 1, "bond_lengths_ang": {"C": [1.89, 1.89, 1.89], "surface N": [1.74]}, "height_over_the_clean_face's_outermost_heavy_atom_ang": 1.9, "doubt": "With a hole in every cell the work function is under 2 eV, so the species probably draws too many electrons. In one such test, putting the holes twice as far apart cut those by 30%, and the line by 0.11 eV.", "binding_energy_eV": {"r²SCAN": 100.99, "RPBE": 100.88, "PBEsol": 100.88}, "shifts": [{"from": "free SiMe3(NMe2)'s Si bonded to N and 3 C", "eV": {"r²SCAN": -2.43, "RPBE": -2.52, "PBEsol": -2.44}, "initial-state_part_in_r²SCAN_eV": -0.52, "final-state_part_in_r²SCAN_eV": -1.91}], "in_r²SCAN": {"bader_charge_without_and_with_the_hole_e": [2.85, 2.23], "species'_gain_of_bader_electrons_with_the_hole": 0.58, "correction_for_the_hole's_images_already_included_eV": -0.1}}, {"line": "C 1s", "atom": "C2", "which_is": "C in C3H9Si, bonded to 3 H and Si", "atoms_like_it_with_itself": 3, "bond_lengths_ang": {"H": [1.09, 1.09, 1.09], "Si": [1.89]}, "height_over_the_clean_face's_outermost_heavy_atom_ang": 2.7, "doubt": "With a hole in every cell the work function is under 2 eV, so the species probably draws too many electrons. In one such test, putting the holes twice as far apart cut those by 30%, and the line by 0.11 eV.", "binding_energy_eV": {"r²SCAN": 285.06, "RPBE": 284.95, "PBEsol": 284.98}, "shifts": [{"from": "free SiMe3(NMe2)'s C bonded to 3 H and Si", "eV": {"r²SCAN": -2.18, "RPBE": -2.32, "PBEsol": -2.22}, "initial-state_part_in_r²SCAN_eV": -0.55, "final-state_part_in_r²SCAN_eV": -1.63}], "in_r²SCAN": {"bader_charge_without_and_with_the_hole_e": [-0.67, -1.41], "species'_gain_of_bader_electrons_with_the_hole": 0.39, "correction_for_the_hole's_images_already_included_eV": -0.08}}, {"line": "N 1s", "atom": "N3", "which_is": "surface N bonded to 3 Ti, and to Si of the species", "atoms_like_it_with_itself": 1, "bond_lengths_ang": {"Ti": [2.08, 2.08, 2.08], "species Si": [1.74]}, "height_over_the_clean_face's_outermost_heavy_atom_ang": 0.1, "binding_energy_eV": {"r²SCAN": 396.39, "RPBE": 396.37, "PBEsol": 396.56}, "shifts": [{"from": "the substrate's own line", "eV": {"r²SCAN": -0.82, "RPBE": -0.85, "PBEsol": -0.87}, "initial-state_part_in_r²SCAN_eV": -1.16, "final-state_part_in_r²SCAN_eV": 0.34}], "in_r²SCAN": {"bader_charge_without_and_with_the_hole_e": [-1.87, -1.54], "correction_for_the_hole's_images_already_included_eV": -0.01}}], "agreement_of_the_functionals": {"shifts_whose_sign_they_agree_on": 3, "shifts_whose_sign_they_disagree_on": 0, "their_mean_span": "0.09 eV, or 5% of the shifts' mean size"}, "clean_face's_top_atoms'_binding_energies_in_r²SCAN_eV": ["N bonded to H and 3 Ti, 0.0 Å deep: 396.56", "N bonded to 6 Ti, 2.3 Å deep: 397.12"], "structure": {"about": "In Å, with z along the outward normal. The atoms with lines are numbered, and the rest of the species and the slab's nearest atoms follow.", "cell_ang": [[10.347, 0.0, 0.0], [-5.174, 8.961, 0.0], [0.0, 0.0, 24.0]], "atoms": ["Si1 0.00 0.00 0.00", "C2 -1.34 1.03 0.85", "N3 0.01 0.00 -1.74", "C 1.56 0.64 0.85", "H 2.49 0.16 0.53", "H 1.68 1.73 0.75", "H 1.45 0.44 1.92", "H -1.10 1.03 1.92", "H -2.34 0.59 0.75", "H -1.38 2.07 0.53", "C -0.23 -1.68 0.85", "H -1.11 -2.23 0.52", "H -0.35 -1.47 1.92", "H 0.65 -2.32 0.75", "H -2.68 1.56 -0.90", "H 0.00 -3.10 -0.90", "H 2.69 1.55 -0.90", "Ti -1.71 0.00 -2.91", "Ti 0.87 -1.48 -2.90", "Ti 0.86 1.49 -2.91", "H -2.65 -1.52 -0.86", "H 2.66 -1.53 -0.86", "H 0.01 3.06 -0.86", "N -2.60 1.51 -1.90", "N 0.01 -3.01 -1.91", "N 2.61 1.51 -1.90", "N -2.59 -1.50 -1.87", "N 2.60 -1.50 -1.87", "N 0.01 3.00 -1.87", "N -0.85 -1.49 -4.16", "N -0.85 1.49 -4.16", "N 1.72 0.00 -4.16", "H 2.60 4.48 -0.86", "H 2.58 -4.49 -0.86", "H -5.17 0.02 -0.86"]}, "run_times": ["the ground state of a slab in VASP, in PBEsol and then RPBE and then r²SCAN (132 atoms): 5,297 s on 16 vCPUs (Intel Xeon).", "a core hole of a slab in VASP, in PBEsol and then RPBE and then r²SCAN, 3 runs (132 atoms): 2,179 to 4,005 s each on 16 vCPUs (AMD EPYC)."]}